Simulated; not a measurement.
{"formula": "CsNiBr3", "space_group": "P6_3/mmc", "property": "shifts of the vibrations at Γ with pressure", "method": {"name": "harmonic modes at Γ, from force constants by displacements in r²SCAN+U+rVV10, in cells with 2% less and more volume, with the shape and atoms relaxed, in the same magnetic order", "program": "The DFT code, with our own scripts for the modes and their slopes", "known_error": "We haven't tested a magnet's slopes against measurement, but in 14 insulators without moments, half of 62 measured slopes, all under 10 cm⁻¹ per GPa, were met within 0.4."}, "notes": ["A Grüneisen parameter is −d ln ν/d ln V, and a slope is that times the frequency over the bulk modulus, both at zero pressure and 0 K.", "Under 50 cm⁻¹ neither a Grüneisen parameter nor a slope counts as a value, since a small error in the forces can change them much.", "In our tests, two codes' Grüneisen parameters differed by up to 0.15 for lines above 170 cm⁻¹, and mostly by up to 0.4 for those from 90 to 150, and none under 90 was compared. For a line near 90 cm⁻¹ that pressure softens fast, they were −5.9 and −4.4.", "Polar modes are taken at their transverse frequencies.", "The magnetic order lowers the symmetry, and so splits some lines. Their means are given.", "The remaining notes are on the crystal's structure and ground state.", "In our tests on five chlorides and bromides, the gap in r²SCAN with a U was up to 1.5 eV too narrow.", "r²SCAN+U+rVV10 can choose the wrong magnetic order, or give one to a crystal that really has none."], "values": {"highest_mode_slope_cm-1_per_GPa": 7.5, "highest_mode_gruneisen_parameter": 0.68, "least_gruneisen_parameter_of_modes_from_50_cm-1": 0.3, "modes": [{"frequency_cm-1": 43, "symmetry": "B1g", "allowed_in": "neither Raman nor infrared", "gruneisen_parameter": null, "slope_cm-1_per_GPa": null, "kinetic_energy_and_motion": "Cs 100%"}, {"frequency_cm-1": 48, "symmetry": "A2u", "allowed_in": "infrared", "gruneisen_parameter": null, "slope_cm-1_per_GPa": null, "kinetic_energy_and_motion": "Cs 69%, Br 24%"}, {"frequency_cm-1": 49, "symmetry": "E2g", "allowed_in": "Raman", "gruneisen_parameter": null, "slope_cm-1_per_GPa": null, "kinetic_energy_and_motion": "Cs 86%"}, {"frequency_cm-1": 52, "symmetry": "A2g", "allowed_in": "neither Raman nor infrared", "gruneisen_parameter": 2.7, "slope_cm-1_per_GPa": 6.9, "kinetic_energy_and_motion": "Br 100%"}, {"frequency_cm-1": 63, "symmetry": "E1u", "allowed_in": "infrared", "gruneisen_parameter": 2.6, "slope_cm-1_per_GPa": 8.2, "kinetic_energy_and_motion": "Cs 66%, Br 27%"}, {"frequency_cm-1": 86, "symmetry": "E1g", "allowed_in": "Raman", "gruneisen_parameter": 1.2, "slope_cm-1_per_GPa": 5.0, "kinetic_energy_and_motion": "Br 100%"}, {"frequency_cm-1": 88, "symmetry": "B1u", "allowed_in": "neither Raman nor infrared", "gruneisen_parameter": 1.4, "slope_cm-1_per_GPa": 6.5, "kinetic_energy_and_motion": "Br 100%"}, {"frequency_cm-1": 94, "symmetry": "E2g", "allowed_in": "Raman", "gruneisen_parameter": 1.5, "slope_cm-1_per_GPa": 7.2, "kinetic_energy_and_motion": "Br 89%"}, {"frequency_cm-1": 106, "symmetry": "E2u", "allowed_in": "neither Raman nor infrared", "gruneisen_parameter": 0.5, "slope_cm-1_per_GPa": 2.4, "kinetic_energy_and_motion": "Br 70%, Ni 30%"}, {"frequency_cm-1": 116, "symmetry": "E1u", "allowed_in": "infrared", "gruneisen_parameter": 0.8, "slope_cm-1_per_GPa": 4.9, "kinetic_energy_and_motion": "Br 92%"}, {"frequency_cm-1": 121, "symmetry": "E2g", "allowed_in": "Raman", "gruneisen_parameter": 0.9, "slope_cm-1_per_GPa": 5.7, "kinetic_energy_and_motion": "Br 98%"}, {"frequency_cm-1": 128, "symmetry": "B2u", "allowed_in": "neither Raman nor infrared", "gruneisen_parameter": 0.3, "slope_cm-1_per_GPa": 2.2, "kinetic_energy_and_motion": "Br 80%, Ni 20%"}, {"frequency_cm-1": 147, "symmetry": "B1g", "allowed_in": "neither Raman nor infrared", "gruneisen_parameter": 0.7, "slope_cm-1_per_GPa": 5.3, "kinetic_energy_and_motion": "Br 100%"}, {"frequency_cm-1": 150, "symmetry": "E2u", "allowed_in": "neither Raman nor infrared", "gruneisen_parameter": 1.0, "slope_cm-1_per_GPa": 7.4, "kinetic_energy_and_motion": "Ni 70%, Br 30%; stretches Ni–Br"}, {"frequency_cm-1": 156, "symmetry": "A2u", "allowed_in": "infrared", "gruneisen_parameter": 0.8, "slope_cm-1_per_GPa": 5.9, "kinetic_energy_and_motion": "Ni 79%, Br 20%; stretches Ni–Br"}, {"frequency_cm-1": 169, "symmetry": "A1g", "allowed_in": "Raman", "gruneisen_parameter": 0.7, "slope_cm-1_per_GPa": 5.8, "kinetic_energy_and_motion": "Br 100%; stretches Ni–Br"}, {"frequency_cm-1": 197, "symmetry": "E1u", "allowed_in": "infrared", "gruneisen_parameter": 0.6, "slope_cm-1_per_GPa": 5.9, "kinetic_energy_and_motion": "Ni 74%, Br 25%; stretches Ni–Br"}, {"frequency_cm-1": 220, "symmetry": "B2u", "allowed_in": "neither Raman nor infrared", "gruneisen_parameter": 0.68, "slope_cm-1_per_GPa": 7.5, "kinetic_energy_and_motion": "Ni 80%, Br 20%; stretches Ni–Br"}], "bulk_modulus_GPa": 20, "percent_change_of_axes_for_1_percent_of_volume": {"a": 0.37, "c": 0.25}}, "structure": {"cell": {"a": 7.453, "c": 6.225}, "sites": [["Cs", "2c", "1/3", "2/3", 0.25], ["Ni", "2a", 0, 0, 0], ["Br", "6h", 0.842, 0.684, 0.25]], "relaxed_in": "r²SCAN+U+rVV10 (U = 2.4 eV on Ni)", "starting_structure": "a measured one from the Crystallography Open Database"}, "ground_state": {"method": "r²SCAN+U+rVV10", "program": "dft", "energy_above_hull_meV_per_atom": 0, "magnetic_order": "antiferromagnetic"}, "notes_on_the_results": {"notes": ["A separate calculation of its harmonic spectrum, by frozen waves, found no imaginary mode at its own wavevectors."]}, "run_times": {"this_property": ["r²SCAN+U+rVV10 relaxation in a fixed cell, 6 runs (20 atoms, 90 k-points, spin-polarised): from 19 s (1 step) to 34 s (3 steps) on 16 vCPUs (AMD EPYC), summing to 2.7 min.", "r²SCAN+U+rVV10 finite-difference Γ-point phonons with their ground state, 3 runs (20 atoms, 36 k-points, spin-polarised): 3.1 to 8.8 min each on 16 vCPUs, summing to 16 min.", "Together these used 5.1 vCPU-hours."]}}